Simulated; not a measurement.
{"formula": "ZnS", "space_group": "P6_3mc", "property": "electric field gradients and quadrupole couplings", "method": {"name": "r²SCAN", "program": "dft", "known_error": "In our tests on 74 crystals, 83 quadrupole couplings of various elements lay typically 10% from the measured ones, and within 25% four times in five, though small ones can be far off."}, "notes": ["The gradients are for atoms at rest. Vzz is the tensor's principal value of largest size. A coupling is the size of eQVzz/h, for the isotope's tabulated quadrupole moment Q (Stone, IAEA, INDC(NDS)-0833, 2021). A site's number counts its element's sites in the structure's order.", "The remaining notes are on the crystal's structure and ground state.", "The gap in r²SCAN is typically 20 to 30% too narrow, by our tests."], "values": {"sites": {"Zn1": {"Vzz_1e21_V_per_m2": 0.014, "asymmetry": 0.0, "Vzz_axis": "along c (towards a neighbouring S)", "isotope": "67Zn", "quadrupole_coupling_size_MHz": 0.041, "highest_NQR_line_MHz": 0.012}, "Zn2": {"Vzz_1e21_V_per_m2": 0.029, "asymmetry": 0.0, "Vzz_axis": "along c (towards a neighbouring S)", "isotope": "67Zn", "quadrupole_coupling_size_MHz": 0.086, "highest_NQR_line_MHz": 0.026}, "Zn3": {"Vzz_1e21_V_per_m2": 0.05, "asymmetry": 0.0, "Vzz_axis": "along c (towards a neighbouring S)", "isotope": "67Zn", "quadrupole_coupling_size_MHz": 0.147, "highest_NQR_line_MHz": 0.044}, "Zn4": {"Vzz_1e21_V_per_m2": -0.073, "asymmetry": 0.0, "Vzz_axis": "along c (towards a neighbouring S)", "isotope": "67Zn", "quadrupole_coupling_size_MHz": 0.215, "highest_NQR_line_MHz": 0.065}, "S1": {"Vzz_1e21_V_per_m2": 0.005, "asymmetry": 0.0, "isotope": "33S", "quadrupole_coupling_size_MHz": 0.0091, "highest_NQR_line_MHz": 0.0045}, "S2": {"Vzz_1e21_V_per_m2": 0.077, "asymmetry": 0.0, "isotope": "33S", "quadrupole_coupling_size_MHz": 0.129, "highest_NQR_line_MHz": 0.064}, "S3": {"Vzz_1e21_V_per_m2": 0.015, "asymmetry": 0.0, "isotope": "33S", "quadrupole_coupling_size_MHz": 0.025, "highest_NQR_line_MHz": 0.012}, "S4": {"Vzz_1e21_V_per_m2": 0.198, "asymmetry": 0.0, "isotope": "33S", "quadrupole_coupling_size_MHz": 0.331, "highest_NQR_line_MHz": 0.166}}}, "structure": {"cell": {"a": 3.81, "c": 24.913}, "sites": [["Zn", "2a", 0, 0, 0], ["Zn", "2b", "1/3", "2/3", 0.1249], ["Zn", "2b", "1/3", "2/3", 0.3751], ["Zn", "2b", "1/3", "2/3", 0.75], ["S", "2a", 0, 0, 0.0937], ["S", "2b", "1/3", "2/3", 0.2186], ["S", "2b", "1/3", "2/3", 0.4688], ["S", "2b", "1/3", "2/3", 0.8438]], "relaxed_in": "r²SCAN", "starting_structure": "a measured one from the Crystallography Open Database"}, "ground_state": {"method": "r²SCAN", "program": "dft", "energy_above_hull_meV_per_atom": 0, "magnetic_order": "none"}, "run_times": {"this_property": ["r²SCAN single point with electric field gradients (16 atoms, 200 k-points): 27 s on 4 vCPUs (AMD EPYC)."]}}